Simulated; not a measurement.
{"formula": "Cu2MgS2", "space_group": "P-3m1", "property": "Seebeck coefficient against doping and temperature", "of": {"carriers": "holes"}, "method": {"name": "Boltzmann equation at a constant relaxation time, on HSE06's bands with spin–orbit coupling, as our own script fitted them to its levels and r²SCAN's", "program": "The DFT code and BoltzTraP2 26.3.1", "known_error": "In our only tests with gaps over 1 eV in r²SCAN, on three oxides and TiCoSb, whose gaps reach 2.2 eV, it fell short of all 14 measured coefficients, typically by a third."}, "notes": ["BoltzTraP2 interpolated the bands from 176 k-points that symmetry leaves distinct, and misses further points near the edges by about 4 meV.", "Each mass is that of one parabolic band with as many holes and the same conductivity or Seebeck coefficient.", "The values without an axis are for grains of all orientations side by side.", "While one sign of carrier conducts, the coefficient depends on how the relaxation time changes with energy, and not on its length. The second set of values has scattering in proportion to the density of states, which in doped crystals missed measurements by more, nearly always falling short, and sometimes had the wrong sign.", "Doping only moves the Fermi level in the static crystal's bands, which is crude at 10²¹ per cm³. Phonon drag and polarons are left out, and whether the crystal can be so doped or so heated isn't calculated.", "The remaining notes are on the crystal's structure and ground state.", "r²SCAN puts Cu's and Ag's filled d levels too high, so such a compound's gap is typically 0.6 to 1.1 eV too narrow, and can close."], "caution": "Some of these results are doubtful; see the notes after them.", "structure": {"cell": {"a": 3.77, "c": 6.277}, "sites": [["Cu", "2d", "1/3", "2/3", 0.3919], ["Mg", "1a", 0, 0, 0], ["S", "2d", "1/3", "2/3", 0.7669]], "relaxed_in": "r²SCAN", "starting_structure": "a calculated one from the Open Quantum Materials Database"}, "values": {"net_doping_per_cm3": [1e+18, 1e+19, 1e+20, 1e+21], "seebeck_coefficient_microvolt_per_K": {"300 K": [582, 383, 188, 56], "600 K": [665, 467, 272, 120], "900 K": [736, 538, 344, 177]}, "seebeck_coefficient_with_scattering_by_density_of_states_microvolt_per_K": {"300 K": [561, 363, 168, -4], "600 K": [618, 419, 221, 40], "900 K": [663, 465, 267, 86]}, "seebeck_coefficient_by_axis_microvolt_per_K": {"a": {"300 K": [586, 388, 194, 71], "600 K": [681, 483, 289, 140], "900 K": [760, 562, 367, 198]}, "c": {"300 K": [579, 381, 185, 45], "600 K": [654, 456, 261, 104], "900 K": [719, 521, 326, 158]}}, "conductivity_over_relaxation_time_1e18_per_ohm_m_s": {"300 K": [0.034, 0.34, 3.3, 24], "600 K": [0.029, 0.29, 2.8, 22], "900 K": [0.025, 0.24, 2.4, 21]}, "conductivity_over_relaxation_time_by_axis_1e18_per_ohm_m_s": {"a": {"300 K": [0.019, 0.19, 1.8, 15], "600 K": [0.017, 0.17, 1.7, 15], "900 K": [0.016, 0.16, 1.6, 15]}, "c": {"300 K": [0.066, 0.66, 6.3, 41], "600 K": [0.053, 0.53, 5.1, 37], "900 K": [0.042, 0.42, 4.1, 33]}}, "fermi_level_below_the_valence_band_top_eV": {"300 K": [-0.12, -0.06, 0.01, 0.16], "600 K": [-0.29, -0.17, -0.04, 0.13], "900 K": [-0.48, -0.31, -0.12, 0.1]}, "conductivity_mass_in_electron_masses": {"300 K": [0.82, 0.82, 0.85, 1.2], "600 K": [0.97, 0.98, 1.0, 1.3], "900 K": [1.1, 1.2, 1.2, 1.3]}, "seebeck_mass_in_electron_masses": {"300 K": [2.0, 2.0, 1.9, 1.9], "600 K": [1.9, 1.9, 1.9, 2.3], "900 K": [2.2, 2.2, 2.2, 2.6]}, "highest_power_factor_over_relaxation_time_1e10_W_per_m_K2_s": {"300 K": 12, "600 K": 32, "900 K": 66}, "doping_at_that_power_factor_per_cm3": {"300 K": 1e+20, "600 K": 1e+21, "900 K": 1e+21}, "seebeck_coefficient_at_that_power_factor_microvolt_per_K": {"300 K": 169, "600 K": 120, "900 K": 177}, "gap_of_these_bands_eV": 2.13}, "ground_state": {"method": "r²SCAN", "program": "dft", "energy_above_hull_meV_per_atom": 61, "magnetic_order": "none"}, "notes_on_the_results": {"notes": ["The bands are r²SCAN's, corrected by a fit to HSE06's own levels at 71 k-points. Near the edges the fit misses a point that is left out of it by about 7 meV, on average.", "The bands have a gap of 2.13 eV, against a gap of 1.36 eV in r²SCAN with spin–orbit coupling.", "Within 0.3 eV of their top, the valence bands have maxima at a point near k = (0.06, 0.06, 0) (one valley) and at Γ (one valley, 0.15 eV lower). Here k is in the reciprocal axes of the conventional cell. Valleys with a barrier of under 15 meV between them count as one.", "The highest power factor is sought among the dopings of 10¹⁷ to 10²¹ per cm³ that give the coefficient the carriers' own sign, and leave the Fermi level within 0.5 eV of the gap. At 600 and 900 K it is still rising at one of those limits."]}, "run_times": {"this_property": ["r²SCAN+SOC single point with band energies, 6 runs (5 atoms, 144 k-points): from 12 s (bands at 5 k-points) to 31 s (bands at 70 k-points) on 4 vCPUs (Intel Xeon), summing to 2.0 min.", "Gaussian-process model of a hybrid's correction to the bands, 4 runs: 1 to 2 s each on 4 vCPUs (AMD EPYC), summing to 7 s.", "HSE06+SOC single point with band energies, 3 runs (5 atoms, 108 k-points, light settings): from 38 s (bands at 16 k-points) to 2.0 min (bands at 20 k-points) on 16 vCPUs, summing to 3.8 min.", "BoltzTraP2, band interpolation and Boltzmann transport (5 atoms, 6 bands, 176 irreducible k-points): 8 s on 4 vCPUs (AMD EPYC).", "BoltzTraP2, band interpolation and search for valleys (5 atoms, 6 bands, 176 irreducible k-points): 5 s on 4 vCPUs (AMD EPYC).", "Together these used 70 vCPU-minutes."]}}